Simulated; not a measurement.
{"material": "monolayer Bi₂Se₃ on VSe₂", "family": "contacts to monolayer semiconductors", "design": {"channel": "Bi2Se3", "contact": "VSe2", "face": null}, "system": "monolayer Bi₂Se₃ on VSe₂", "channel": "Bi₂Se₃", "contact": "VSe₂", "contact_structure": "1T", "contact_face": "(0001)", "method": "One unstrained sheet on a slab of the contact, relaxed in r²SCAN+rVV10 by our DFT code, with 0.1 eV of Gaussian smearing, from a structure that the learned potential PET-MAD had chosen and relaxed. The Fermi level and the electrostatic potential are from r²SCAN+rVV10 single points in our DFT code. The work of separation is from r²SCAN+rVV10 single points on the whole and its two parts, in our DFT code. The free sheet's HSE06 band edges, from our DFT code, with spin–orbit shifts from HSE06 runs with and without the coupling in our DFT code, are placed by the electrostatic potential at the sheet's innermost atoms. The values are the cells' weighted mean. The contact's top face has distorted and its underside hasn't, so the change in the vacuum level is counted from that top face, with the sheet removed and the contact's atoms left in place. That face's work function is from a single point on each bare slab, in r²SCAN+rVV10 in our DFT code, and wasn't checked against experiment. The check against measurements used spin–orbit shifts from r²SCAN+rVV10 in VASP, and wasn't repeated with the shifts that are used here.", "check_against_measurements": {"summary": "Against published spectra of 18 monolayers on clean conductors (such as those of Bruix et al.), hole barriers were 0.20 eV off (root mean square, and 0.64 at worst), and the change from one channel to another 0.13 eV off, while three monolayer transistors' electron barriers (Xing et al. and Liu et al.) were 0.16 to 0.63 eV under the calculated ones. The change from one contact to another is much less sure: in those spectra it was 0.23 eV off, no better than predicting no change (0.20), and in devices, mostly of thicker flakes that were calculated as one sheet, it was 0.34 eV off against 0.42, a gain that rests on one laboratory's series, with only 5 of 14 large calculated changes measured at half their size or more. One more measured contact gave no result, as its relaxation didn't settle. A later comparison, with one spectrum each of MoSSe, WSSe, PtTe₂, phosphorene, arsenene and PbI₂ (such as that of Sakano et al.), was worse: their hole barriers were 0.38 eV off (0.73 for phosphorene), and a change of channel 0.41 eV, against 0.73 for predicting none. Beyond those, only the dichalcogenides of Mo and W, PtSe₂, InSe and GaSe were compared. The other properties, the metallic compounds and most of the other contacts weren't.", "properties": {"electron barrier": {"bar": "missed, with an error of 0.23 eV in a change of contact in spectra, against 0.20 for predicting no change, though it met the bar in devices and, over all the spectra, for a change of channel", "least_change_taken_as_resolved": "0.45 eV"}, "hole barrier": {"bar": "missed, with an error of 0.23 eV in a change of contact in spectra, against 0.20 for predicting no change, though it met the bar in devices and, over all the spectra, for a change of channel", "least_change_taken_as_resolved": "0.45 eV"}}, "failed": {"a barrier's change between two contacts, against spectra": "an error in a change of 0.23 eV, against a bar of 0.40 and 0.20 for predicting no change, though it beat that against devices"}}, "limits": "This is an ideal, clean and static contact to an undoped sheet, unlike a metal that is evaporated straight onto one. The free sheet's edges are moved rigidly, which leaves out the contact's screening of the gap and the mixing of their states. Barriers read from transistors can be far lower. Only pure Fe, Co and Ni have spin, and no charge density wave is looked for, though a contact's free top layer can relax into one. The sheet can shift one thin slab's work function by up to about 0.3 eV.", "caution": "Some of these results are doubtful; see the notes after them.", "definitions": "The electron barrier is the sheet's conduction edge less the Fermi level, and the hole barrier the Fermi level less its valence edge. The spacing is between the two facing planes of atoms. The work of separation parts the two without letting either relax.", "free_sheet": {"structure": "quintuple layer", "lattice_A": [4.129, 4.129], "ionisation_energy_eV": 6.283, "electron_affinity_eV": 5.511}, "values": {"electron_barrier_eV": -0.329, "hole_barrier_eV": 1.101, "work_function_of_slab_underside_eV": 5.228, "work_function_of_bare_top_face_eV": 5.235, "vacuum_level_change_on_adding_sheet_eV": -0.043, "rigid_work_of_separation_J_per_m2": 0.27, "spacing_between_outer_planes_A": 3.322}, "cells": [{"contact_thickness": "2 layers", "contact_strains": [0.0311, 0.0311], "area_A2": 132.91, "weight": 0.327, "values": {"electron_barrier_eV": -0.262, "hole_barrier_eV": 1.034, "work_function_of_slab_underside_eV": 5.337, "work_function_of_bare_top_face_eV": 5.35, "vacuum_level_change_on_adding_sheet_eV": -0.093, "rigid_work_of_separation_J_per_m2": 0.27, "spacing_between_outer_planes_A": 3.28}, "largest_force_eV_per_A": 0.039, "structure_from_learned_potential": {"cell_A": [[12.388, 0.0, 0.0], [-6.194, 10.729, 0.0], [0.0, 0.0, 33.464]], "symbols": ["Bi", "Bi", "Se", "Se", "Se", "Bi", "Bi", "Se", "Se", "Se", "Bi", "Bi", "Se", "Se", "Se", "Bi", "Bi", "Se", "Se", "Se", "Bi", "Bi", "Se", "Se", "Se", "Bi", "Bi", "Se", "Se", "Se", "Bi", "Bi", "Se", "Se", "Se", "Bi", "Bi", "Se", "Se", "Se", "Bi", "Bi", "Se", "Se", "Se", "Se", "Se", "Se", "Se", "Se", "Se", "Se", "Se", "Se", "Se", "Se", "Se", "Se", "V", "V", "V", "V", "V", "V", "V", "V", "V", "V", "V", "V", "V", "Se", "Se", "Se", "Se", "Se", "Se", "Se", "Se", "Se", "Se", "Se", "Se", "Se", "Se", "Se", "Se", "Se", "Se", "Se", "Se", "Se", "Se", "Se", "Se", "Se", "Se", "V", "V", "V", "V", "V", "V", "V", "V", "V", "V", "V", "V", "V", "Se", "Se", "Se", "Se", "Se", "Se", "Se", "Se", "Se", "Se", "Se", "Se", "Se"], "positions_A": [[5.226, 4.126, 24.907], [7.309, 5.32, 21.021], [5.238, 6.524, 22.944], [5.279, 4.124, 19.452], [7.292, 5.323, 26.463], [3.162, 7.699, 24.905], [5.233, 8.903, 21.003], [3.162, 10.087, 22.944], [3.184, 7.718, 19.433], [5.232, 8.894, 26.46], [1.095, 11.273, 24.908], [3.171, 12.477, 21.014], [1.097, 13.664, 22.95], [1.117, 11.264, 19.444], [3.162, 12.467, 26.464], [9.355, 4.122, 24.918], [11.431, 5.328, 21.016], [9.372, 6.511, 22.954], [9.372, 4.138, 19.447], [11.427, 5.312, 26.462], [7.291, 7.702, 24.91], [9.357, 8.888, 21.02], [7.297, 10.098, 22.942], [7.291, 7.701, 19.447], [9.368, 8.896, 26.457], [5.223, 11.275, 24.906], [7.296, 12.487, 21.012], [5.229, 13.66, 22.948], [5.22, 11.308, 19.447], [7.296, 12.466, 26.454], [13.487, 4.122, 24.904], [15.574, 5.33, 20.999], [13.506, 6.505, 22.942], [13.509, 4.163, 19.449], [15.55, 5.318, 26.458], [11.424, 7.696, 24.91], [13.495, 8.892, 21.002], [11.433, 10.081, 22.943], [11.419, 7.695, 19.444], [13.492, 8.894, 26.461], [9.356, 11.276, 24.9], [11.441, 12.466, 21.014], [9.366, 13.669, 22.938], [9.356, 11.27, 19.474], [11.421, 12.476, 26.456], [0.025, -0.011, 16.14], [3.341, 0.831, 16.088], [0.957, 3.27, 16.122], [-1.421, 5.766, 16.187], [-3.79, 8.264, 16.162], [6.656, 1.66, 16.151], [4.266, 4.118, 16.133], [1.899, 6.588, 16.178], [-0.469, 9.092, 16.164], [10.012, 2.46, 16.18], [7.618, 4.951, 16.19], [5.243, 7.424, 16.188], [2.864, 9.901, 16.19], [1.423, 1.345, 14.589], [4.78, 2.219, 14.603], [2.348, 4.694, 14.63], [-0.005, 7.159, 14.667], [-2.349, 9.616, 14.622], [8.118, 3.034, 14.672], [5.714, 5.506, 14.666], [3.328, 7.972, 14.668], [0.986, 10.462, 14.654], [-0.972, 3.843, 14.657], [-3.328, 6.316, 14.68], [6.677, 8.76, 14.654], [10.486, 0.521, 14.657], [-0.492, 1.918, 13.129], [2.857, 2.758, 13.112], [0.461, 5.23, 13.14], [-1.899, 7.685, 13.143], [-4.283, 10.151, 13.12], [6.212, 3.59, 13.137], [3.812, 6.059, 13.147], [1.436, 8.526, 13.154], [5.264, 0.272, 13.124], [9.528, 4.401, 13.152], [7.156, 6.864, 13.151], [4.766, 9.337, 13.151], [8.587, 1.102, 13.149], [0.0, 0.0, 10.028], [3.335, 0.825, 10.028], [0.953, 3.301, 10.028], [-1.429, 5.777, 10.028], [-3.812, 8.253, 10.028], [6.671, 1.651, 10.028], [4.288, 4.126, 10.028], [1.906, 6.602, 10.028], [-0.476, 9.078, 10.028], [10.006, 2.476, 10.028], [7.624, 4.952, 10.028], [5.241, 7.428, 10.028], [2.859, 9.903, 10.028], [1.429, 1.376, 8.519], [4.765, 2.201, 8.519], [2.382, 4.677, 8.519], [0.0, 7.152, 8.519], [-2.382, 9.628, 8.519], [8.1, 3.026, 8.519], [5.718, 5.502, 8.519], [3.335, 7.978, 8.519], [0.953, 10.454, 8.519], [-0.953, 3.851, 8.519], [-3.335, 6.327, 8.519], [6.671, 8.803, 8.519], [10.482, 0.55, 8.519], [-0.476, 1.926, 7.0], [2.859, 2.751, 7.0], [0.476, 5.227, 7.0], [-1.906, 7.703, 7.0], [-4.288, 10.178, 7.0], [6.194, 3.576, 7.0], [3.812, 6.052, 7.0], [1.429, 8.528, 7.0], [5.241, 0.275, 7.0], [9.53, 4.402, 7.0], [7.147, 6.877, 7.0], [4.765, 9.353, 7.0], [8.577, 1.1, 7.0]]}, "structure_after_dft": {"cell_A": [[12.388, 0.0, 0.0], [-6.194, 10.729, 0.0], [0.0, 0.0, 33.464]], "symbols": ["Bi", "Bi", "Se", "Se", "Se", "Bi", "Bi", "Se", "Se", "Se", "Bi", "Bi", "Se", "Se", "Se", "Bi", "Bi", "Se", "Se", "Se", "Bi", "Bi", "Se", "Se", "Se", "Bi", "Bi", "Se", "Se", "Se", "Bi", "Bi", "Se", "Se", "Se", "Bi", "Bi", "Se", "Se", "Se", "Bi", "Bi", "Se", "Se", "Se", "Se", "Se", "Se", "Se", "Se", "Se", "Se", "Se", "Se", "Se", "Se", "Se", "Se", "V", "V", "V", "V", "V", "V", "V", "V", "V", "V", "V", "V", "V", "Se", "Se", "Se", "Se", "Se", "Se", "Se", "Se", "Se", "Se", "Se", "Se", "Se", "Se", "Se", "Se", "Se", "Se", "Se", "Se", "Se", "Se", "Se", "Se", "Se", "Se", "V", "V", "V", "V", "V", "V", "V", "V", "V", "V", "V", "V", "V", "Se", "Se", "Se", "Se", "Se", "Se", "Se", "Se", "Se", "Se", "Se", "Se", "Se"], "positions_A": [[5.233, 4.117, 24.877], [7.3, 5.306, 20.992], [5.236, 6.512, 22.934], [5.258, 4.11, 19.432], [7.296, 5.311, 26.434], [3.169, 7.693, 24.88], [5.226, 8.886, 20.988], [3.162, 10.076, 22.934], [3.177, 7.698, 19.422], [5.233, 8.883, 26.436], [1.103, 11.268, 24.881], [3.167, 12.463, 20.994], [1.094, 13.656, 22.94], [1.108, 11.246, 19.436], [3.167, 12.458, 26.437], [9.362, 4.117, 24.88], [11.425, 5.313, 20.993], [9.366, 6.499, 22.948], [9.362, 4.121, 19.425], [11.428, 5.306, 26.435], [7.297, 7.693, 24.877], [9.355, 8.879, 20.999], [7.298, 10.084, 22.932], [7.286, 7.689, 19.43], [9.367, 8.886, 26.432], [5.232, 11.269, 24.88], [7.292, 12.468, 20.998], [5.228, 13.647, 22.937], [5.214, 11.287, 19.435], [7.299, 12.456, 26.433], [13.494, 4.117, 24.877], [15.564, 5.315, 20.988], [13.5, 6.489, 22.935], [13.497, 4.14, 19.436], [15.552, 5.308, 26.435], [11.428, 7.69, 24.878], [13.495, 8.879, 20.991], [11.43, 10.071, 22.93], [11.418, 7.683, 19.432], [13.493, 8.886, 26.436], [9.362, 11.269, 24.875], [11.433, 12.453, 20.997], [9.364, 13.654, 22.926], [9.355, 11.256, 19.447], [11.425, 12.465, 26.433], [0.01, -0.05, 16.12], [3.357, 0.857, 16.02], [0.954, 3.243, 16.074], [-1.403, 5.723, 16.275], [-3.731, 8.265, 16.177], [6.717, 1.671, 16.146], [4.236, 4.106, 16.088], [1.851, 6.616, 16.162], [-0.441, 9.081, 16.163], [9.981, 2.455, 16.192], [7.638, 5.032, 16.179], [5.272, 7.441, 16.179], [2.878, 9.886, 16.211], [1.207, 1.219, 14.556], [5.033, 2.158, 14.59], [2.186, 4.876, 14.627], [-0.242, 7.086, 14.673], [-2.28, 9.733, 14.624], [8.132, 3.295, 14.715], [5.511, 5.495, 14.676], [3.473, 8.084, 14.614], [1.051, 10.273, 14.6], [-0.982, 3.761, 14.664], [-3.068, 6.397, 14.658], [6.88, 8.609, 14.613], [10.312, 0.566, 14.61], [-0.556, 1.91, 13.071], [2.851, 2.749, 13.321], [0.41, 5.239, 13.095], [-1.885, 7.726, 13.046], [-4.264, 10.14, 13.086], [6.235, 3.639, 13.111], [3.778, 6.074, 13.108], [1.434, 8.472, 13.15], [5.32, 0.273, 13.068], [9.531, 4.438, 13.121], [7.216, 6.834, 13.152], [4.812, 9.348, 13.145], [8.556, 1.126, 13.149], [0.0, 0.0, 10.066], [3.335, 0.825, 10.066], [0.953, 3.301, 10.066], [-1.429, 5.777, 10.066], [-3.812, 8.253, 10.066], [6.671, 1.651, 10.066], [4.288, 4.126, 10.066], [1.906, 6.602, 10.066], [-0.476, 9.078, 10.066], [10.006, 2.476, 10.066], [7.624, 4.952, 10.066], [5.241, 7.428, 10.066], [2.859, 9.903, 10.066], [1.429, 1.376, 8.558], [4.765, 2.201, 8.558], [2.382, 4.677, 8.558], [0.0, 7.152, 8.558], [-2.382, 9.628, 8.558], [8.1, 3.026, 8.558], [5.718, 5.502, 8.558], [3.335, 7.978, 8.558], [0.953, 10.454, 8.558], [-0.953, 3.851, 8.558], [-3.335, 6.327, 8.558], [6.671, 8.803, 8.558], [10.482, 0.55, 8.558], [-0.476, 1.926, 7.036], [2.859, 2.751, 7.036], [0.476, 5.227, 7.036], [-1.906, 7.703, 7.036], [-4.288, 10.178, 7.036], [6.194, 3.576, 7.036], [3.812, 6.052, 7.036], [1.429, 8.528, 7.036], [5.241, 0.275, 7.036], [9.53, 4.402, 7.036], [7.147, 6.877, 7.036], [4.765, 9.353, 7.036], [8.577, 1.1, 7.036]]}}, {"contact_thickness": "2 layers", "contact_strains": [-0.0151, -0.0151], "area_A2": 177.22, "weight": 0.673, "values": {"electron_barrier_eV": -0.362, "hole_barrier_eV": 1.134, "work_function_of_slab_underside_eV": 5.176, "work_function_of_bare_top_face_eV": 5.179, "vacuum_level_change_on_adding_sheet_eV": -0.018, "rigid_work_of_separation_J_per_m2": 0.27, "spacing_between_outer_planes_A": 3.343}, "largest_force_eV_per_A": 0.01, "structure_from_learned_potential": {"cell_A": [[0.0, 14.305, 0.0], [-12.388, -7.152, 0.0], [0.0, 0.0, 33.864]], "symbols": ["Bi", "Bi", "Se", "Se", "Se", "Bi", "Bi", "Se", "Se", "Se", "Bi", "Bi", "Se", "Se", "Se", "Bi", "Bi", "Se", "Se", "Se", "Bi", "Bi", "Se", "Se", "Se", "Bi", "Bi", "Se", "Se", "Se", "Bi", "Bi", "Se", "Se", "Se", "Bi", "Bi", "Se", "Se", "Se", "Bi", "Bi", "Se", "Se", "Se", "Bi", "Bi", "Se", "Se", "Se", "Bi", "Bi", "Se", "Se", "Se", "Bi", "Bi", "Se", "Se", "Se", "Se", "Se", "Se", "Se", "Se", "Se", "Se", "Se", "Se", "Se", "Se", "Se", "Se", "Se", "Se", "Se", "Se", "Se", "Se", "V", "V", "V", "V", "V", "V", "V", "V", "V", "V", "V", "V", "V", "V", "V", "V", "V", "V", "V", "Se", "Se", "Se", "Se", "Se", "Se", "Se", "Se", "Se", "Se", "Se", "Se", "Se", "Se", "Se", "Se", "Se", "Se", "Se", "Se", "Se", "Se", "Se", "Se", "Se", "Se", "Se", "Se", "Se", "Se", "Se", "Se", "Se", "Se", "Se", "Se", "Se", "Se", "V", "V", "V", "V", "V", "V", "V", "V", "V", "V", "V", "V", "V", "V", "V", "V", "V", "V", "V", "Se", "Se", "Se", "Se", "Se", "Se", "Se", "Se", "Se", "Se", "Se", "Se", "Se", "Se", "Se", "Se", "Se", "Se", "Se"], "positions_A": [[-12.505, 5.618, 25.311], [-10.429, 6.813, 21.414], [-12.503, 8.011, 23.35], [-12.492, 5.621, 19.848], [-10.437, 6.813, 26.864], [-8.38, 5.617, 25.31], [-6.308, 6.824, 21.418], [-8.37, 8.007, 23.353], [-8.377, 5.632, 19.849], [-6.304, 6.815, 26.859], [-10.444, 9.192, 25.311], [-8.362, 10.391, 21.422], [-10.44, 11.58, 23.341], [-10.412, 9.183, 19.85], [-8.37, 10.387, 26.86], [-12.508, 12.772, 25.306], [-10.424, 13.969, 21.418], [-12.5, 15.154, 23.344], [-12.468, 12.775, 19.862], [-10.439, 13.96, 26.858], [-6.314, 9.193, 25.311], [-4.238, 10.401, 21.42], [-6.303, 11.583, 23.344], [-6.3, 9.22, 19.854], [-4.242, 10.393, 26.859], [-8.379, 12.772, 25.311], [-6.308, 13.966, 21.422], [-8.37, 15.162, 23.35], [-8.353, 12.769, 19.854], [-6.312, 13.965, 26.859], [-10.443, 16.349, 25.309], [-8.374, 17.545, 21.414], [-10.434, 18.736, 23.363], [-10.42, 16.361, 19.847], [-8.376, 17.54, 26.862], [-2.181, 9.195, 25.309], [-0.105, 10.399, 21.411], [-2.172, 11.581, 23.352], [-2.161, 9.232, 19.85], [-0.115, 10.39, 26.862], [-4.246, 12.771, 25.311], [-2.177, 13.963, 21.419], [-4.24, 15.168, 23.34], [-4.247, 12.778, 19.853], [-2.183, 13.97, 26.86], [-6.315, 16.349, 25.31], [-4.248, 17.542, 21.411], [-6.3, 18.74, 23.347], [-6.328, 16.348, 19.852], [-4.246, 17.544, 26.857], [-2.183, 16.347, 25.306], [-0.101, 17.537, 21.411], [-2.176, 18.738, 23.329], [-2.182, 16.331, 19.862], [-0.116, 17.541, 26.858], [-4.249, 19.923, 25.306], [-2.171, 21.131, 21.407], [-4.232, 22.308, 23.338], [-4.253, 19.951, 19.863], [-2.177, 21.118, 26.857], [-11.114, -4.119, 16.491], [-7.839, -3.764, 16.55], [-9.803, -1.12, 16.518], [-11.753, 1.489, 16.514], [-6.509, -0.744, 16.55], [-8.464, 1.887, 16.542], [-10.432, 4.514, 16.56], [-3.243, -0.365, 16.52], [-5.182, 2.273, 16.484], [-7.148, 4.888, 16.513], [-9.137, 7.532, 16.546], [-0.008, 0.018, 16.524], [-1.952, 2.656, 16.434], [-3.897, 5.258, 16.423], [-5.863, 7.878, 16.51], [-0.673, 5.644, 16.428], [-2.614, 8.244, 16.477], [-4.56, 10.896, 16.546], [-1.306, 11.277, 16.543], [-9.553, -3.005, 14.948], [-6.302, -2.641, 14.984], [-8.248, -0.006, 14.969], [-10.212, 2.632, 14.976], [-4.991, 0.358, 14.946], [-6.949, 2.995, 14.941], [-8.913, 5.64, 14.978], [-1.73, 0.74, 14.914], [-3.691, 3.375, 14.856], [-5.662, 6.015, 14.9], [-7.612, 8.659, 14.968], [-10.859, -6.02, 14.952], [-0.426, 3.767, 14.86], [-2.397, 6.399, 14.849], [-4.362, 9.031, 14.936], [-11.512, -0.369, 14.906], [-1.097, 9.41, 14.939], [-3.047, 12.034, 14.97], [-12.17, 5.264, 14.981], [-11.274, -2.249, 13.336], [-8.028, -1.878, 13.395], [-9.976, 0.769, 13.381], [-11.945, 3.395, 13.396], [-6.736, 1.118, 13.382], [-8.701, 3.767, 13.396], [-10.65, 6.391, 13.401], [-3.478, 1.473, 13.337], [-5.456, 4.134, 13.331], [-7.418, 6.782, 13.379], [-9.342, -4.892, 13.386], [-0.201, 1.86, 13.341], [-2.171, 4.514, 13.287], [-4.153, 7.168, 13.327], [-6.102, 9.795, 13.391], [-0.857, 7.552, 13.331], [-2.832, 10.169, 13.378], [-4.782, -1.524, 13.394], [-1.515, 13.15, 13.385], [-11.084, -4.141, 10.145], [-7.824, -3.764, 10.145], [-9.78, -1.129, 10.145], [-11.736, 1.506, 10.145], [-6.52, -0.753, 10.145], [-8.476, 1.882, 10.145], [-10.432, 4.517, 10.145], [-3.26, -0.376, 10.145], [-5.216, 2.259, 10.145], [-7.172, 4.894, 10.145], [-9.128, 7.529, 10.145], [0.0, 0.0, 10.145], [-1.956, 2.635, 10.145], [-3.912, 5.27, 10.145], [-5.868, 7.905, 10.145], [-0.652, 5.647, 10.145], [-2.608, 8.282, 10.145], [-4.564, 10.917, 10.145], [-1.304, 11.293, 10.145], [-9.563, -3.012, 8.575], [-6.303, -2.635, 8.575], [-8.259, 0.0, 8.575], [-10.215, 2.635, 8.575], [-4.999, 0.376, 8.575], [-6.955, 3.012, 8.575], [-8.911, 5.647, 8.575], [-1.739, 0.753, 8.575], [-3.695, 3.388, 8.575], [-5.651, 6.023, 8.575], [-7.607, 8.658, 8.575], [-10.867, -6.023, 8.575], [-0.435, 3.764, 8.575], [-2.391, 6.4, 8.575], [-4.347, 9.035, 8.575], [-11.519, -0.376, 8.575], [-1.087, 9.411, 8.575], [-3.043, 12.046, 8.575], [-12.171, 5.27, 8.575], [-11.302, -2.259, 7.0], [-8.042, -1.882, 7.0], [-9.998, 0.753, 7.0], [-11.954, 3.388, 7.0], [-6.738, 1.129, 7.0], [-8.694, 3.764, 7.0], [-10.65, 6.4, 7.0], [-3.477, 1.506, 7.0], [-5.434, 4.141, 7.0], [-7.39, 6.776, 7.0], [-9.346, -4.894, 7.0], [-0.217, 1.882, 7.0], [-2.173, 4.517, 7.0], [-4.13, 7.152, 7.0], [-6.086, 9.788, 7.0], [-0.869, 7.529, 7.0], [-2.825, 10.164, 7.0], [-4.782, -1.506, 7.0], [-1.521, 13.176, 7.0]]}, "structure_after_dft": {"cell_A": [[0.0, 14.305, 0.0], [-12.388, -7.152, 0.0], [0.0, 0.0, 33.864]], "symbols": ["Bi", "Bi", "Se", "Se", "Se", "Bi", "Bi", "Se", "Se", "Se", "Bi", "Bi", "Se", "Se", "Se", "Bi", "Bi", "Se", "Se", "Se", "Bi", "Bi", "Se", "Se", "Se", "Bi", "Bi", "Se", "Se", "Se", "Bi", "Bi", "Se", "Se", "Se", "Bi", "Bi", "Se", "Se", "Se", "Bi", "Bi", "Se", "Se", "Se", "Bi", "Bi", "Se", "Se", "Se", "Bi", "Bi", "Se", "Se", "Se", "Bi", "Bi", "Se", "Se", "Se", "Se", "Se", "Se", "Se", "Se", "Se", "Se", "Se", "Se", "Se", "Se", "Se", "Se", "Se", "Se", "Se", "Se", "Se", "Se", "V", "V", "V", "V", "V", "V", "V", "V", "V", "V", "V", "V", "V", "V", "V", "V", "V", "V", "V", "Se", "Se", "Se", "Se", "Se", "Se", "Se", "Se", "Se", "Se", "Se", "Se", "Se", "Se", "Se", "Se", "Se", "Se", "Se", "Se", "Se", "Se", "Se", "Se", "Se", "Se", "Se", "Se", "Se", "Se", "Se", "Se", "Se", "Se", "Se", "Se", "Se", "Se", "V", "V", "V", "V", "V", "V", "V", "V", "V", "V", "V", "V", "V", "V", "V", "V", "V", "V", "V", "Se", "Se", "Se", "Se", "Se", "Se", "Se", "Se", "Se", "Se", "Se", "Se", "Se", "Se", "Se", "Se", "Se", "Se", "Se"], "positions_A": [[-12.5, 5.621, 25.272], [-10.434, 6.811, 21.384], [-12.506, 8.004, 23.33], [-12.498, 5.618, 19.82], [-10.436, 6.816, 26.829], [-8.373, 5.625, 25.272], [-6.311, 6.822, 21.388], [-8.375, 8.01, 23.332], [-8.38, 5.627, 19.822], [-6.301, 6.818, 26.826], [-10.437, 9.197, 25.271], [-8.365, 10.389, 21.38], [-10.437, 11.582, 23.321], [-10.426, 9.181, 19.824], [-8.37, 10.39, 26.824], [-12.498, 12.775, 25.27], [-10.427, 13.967, 21.387], [-12.495, 15.156, 23.326], [-12.483, 12.771, 19.842], [-10.435, 13.962, 26.826], [-6.307, 9.2, 25.27], [-4.241, 10.4, 21.381], [-6.306, 11.583, 23.322], [-6.303, 9.21, 19.818], [-4.24, 10.392, 26.824], [-8.37, 12.776, 25.269], [-6.311, 13.964, 21.379], [-8.367, 15.162, 23.329], [-8.364, 12.768, 19.815], [-6.308, 13.968, 26.824], [-10.433, 16.353, 25.271], [-8.376, 17.545, 21.384], [-10.434, 18.736, 23.343], [-10.429, 16.356, 19.822], [-8.369, 17.544, 26.828], [-2.174, 9.199, 25.27], [-0.107, 10.397, 21.385], [-2.176, 11.578, 23.331], [-2.164, 9.218, 19.827], [-0.112, 10.389, 26.828], [-4.24, 12.774, 25.27], [-2.18, 13.962, 21.386], [-4.242, 15.16, 23.321], [-4.248, 12.776, 19.815], [-2.181, 13.97, 26.826], [-6.306, 16.354, 25.27], [-4.251, 17.541, 21.395], [-6.305, 18.742, 23.326], [-6.327, 16.351, 19.825], [-4.242, 17.547, 26.825], [-2.177, 16.35, 25.27], [-0.105, 17.535, 21.394], [-2.177, 18.736, 23.313], [-2.185, 16.336, 19.84], [-0.115, 17.542, 26.826], [-4.242, 19.93, 25.27], [-2.172, 21.128, 21.395], [-4.239, 22.312, 23.32], [-4.25, 19.941, 19.843], [-2.174, 21.118, 26.825], [-11.107, -4.117, 16.463], [-7.834, -3.764, 16.529], [-9.806, -1.123, 16.494], [-11.759, 1.49, 16.485], [-6.511, -0.745, 16.531], [-8.469, 1.881, 16.517], [-10.431, 4.515, 16.531], [-3.244, -0.359, 16.497], [-5.183, 2.269, 16.458], [-7.145, 4.883, 16.485], [-9.127, 7.532, 16.518], [-0.002, 0.024, 16.496], [-1.95, 2.66, 16.408], [-3.895, 5.256, 16.398], [-5.857, 7.878, 16.484], [-0.675, 5.644, 16.402], [-2.617, 8.248, 16.448], [-4.561, 10.9, 16.525], [-1.31, 11.284, 16.516], [-9.539, -3.002, 14.919], [-6.304, -2.635, 14.957], [-8.251, -0.011, 14.942], [-10.219, 2.632, 14.943], [-5.001, 0.352, 14.919], [-6.958, 2.984, 14.912], [-8.908, 5.641, 14.943], [-1.729, 0.746, 14.887], [-3.696, 3.369, 14.827], [-5.661, 6.016, 14.872], [-7.601, 8.667, 14.938], [-10.843, -6.016, 14.919], [-0.415, 3.769, 14.831], [-2.402, 6.409, 14.82], [-4.367, 9.049, 14.908], [-11.514, -0.366, 14.878], [-1.106, 9.427, 14.908], [-3.056, 12.048, 14.941], [-12.171, 5.275, 14.947], [-11.266, -2.249, 13.313], [-8.024, -1.879, 13.365], [-9.977, 0.768, 13.356], [-11.947, 3.4, 13.37], [-6.742, 1.111, 13.355], [-8.704, 3.763, 13.37], [-10.645, 6.391, 13.374], [-3.481, 1.468, 13.315], [-5.461, 4.128, 13.311], [-7.414, 6.783, 13.354], [-9.33, -4.891, 13.357], [-0.194, 1.859, 13.319], [-2.17, 4.513, 13.272], [-4.156, 7.174, 13.305], [-6.1, 9.802, 13.361], [-0.859, 7.558, 13.31], [-2.836, 10.18, 13.351], [-4.787, -1.522, 13.365], [-1.517, 13.154, 13.36], [-11.084, -4.141, 10.201], [-7.824, -3.764, 10.201], [-9.78, -1.129, 10.201], [-11.736, 1.506, 10.201], [-6.52, -0.753, 10.201], [-8.476, 1.882, 10.201], [-10.432, 4.517, 10.201], [-3.26, -0.376, 10.201], [-5.216, 2.259, 10.201], [-7.172, 4.894, 10.201], [-9.128, 7.529, 10.201], [0.0, 0.0, 10.201], [-1.956, 2.635, 10.201], [-3.912, 5.27, 10.201], [-5.868, 7.905, 10.201], [-0.652, 5.647, 10.201], [-2.608, 8.282, 10.201], [-4.564, 10.917, 10.201], [-1.304, 11.293, 10.201], [-9.563, -3.012, 8.638], [-6.303, -2.635, 8.638], [-8.259, 0.0, 8.638], [-10.215, 2.635, 8.638], [-4.999, 0.376, 8.638], [-6.955, 3.012, 8.638], [-8.911, 5.647, 8.638], [-1.739, 0.753, 8.638], [-3.695, 3.388, 8.638], [-5.651, 6.023, 8.638], [-7.607, 8.658, 8.638], [-10.867, -6.023, 8.638], [-0.435, 3.764, 8.638], [-2.391, 6.4, 8.638], [-4.347, 9.035, 8.638], [-11.519, -0.376, 8.638], [-1.087, 9.411, 8.638], [-3.043, 12.046, 8.638], [-12.171, 5.27, 8.638], [-11.302, -2.259, 7.058], [-8.042, -1.882, 7.058], [-9.998, 0.753, 7.058], [-11.954, 3.388, 7.058], [-6.738, 1.129, 7.058], [-8.694, 3.764, 7.058], [-10.65, 6.4, 7.058], [-3.477, 1.506, 7.058], [-5.434, 4.141, 7.058], [-7.39, 6.776, 7.058], [-9.346, -4.894, 7.058], [-0.217, 1.882, 7.058], [-2.173, 4.517, 7.058], [-4.13, 7.152, 7.058], [-6.086, 9.788, 7.058], [-0.869, 7.529, 7.058], [-2.825, 10.164, 7.058], [-4.782, -1.506, 7.058], [-1.521, 13.176, 7.058]]}}], "notes_on_the_results": {"notes": ["in the first cell, the contact's top layer has distorted, by up to 0.29 Å, as in a charge density wave that fits this cell or by the sheet's pull, while the slab's bottom was held flat, so the barriers include any change that this makes in the contact", "in the second cell, the contact's top layer has distorted, by up to 0.09 Å, as in a charge density wave that fits this cell or by the sheet's pull, while the slab's bottom was held flat, so the barriers include any change that this makes in the contact", "a negative electron barrier means that there is none, and its size is overstated, by up to 0.51 eV, since in the slab's own method, which has no spin–orbit coupling, that band begins to fill so much later"]}, "run_times": ["starting structure from the learned potential PET-MAD, 2 runs (123 to 174 atoms): 36 to 57 s each on 16 vCPUs (AMD EPYC).", "r²SCAN+rVV10 relaxation in our DFT code, 3 runs (123 to 174 atoms): 388 to 4,363 s each on 60 vCPUs (AMD EPYC).", "r²SCAN+rVV10 single point in our DFT code, 2 runs (123 to 174 atoms): 395 to 544 s each on 60 vCPUs (AMD EPYC).", "r²SCAN+rVV10 single points on the whole and its two parts in our DFT code, 2 runs (123 to 174 atoms): 449 to 648 s each on 60 vCPUs (AMD EPYC).", "single point in r²SCAN+rVV10, in our DFT code (78 atoms): 225 s on 16 vCPUs (Intel Xeon).", "single point in r²SCAN+rVV10, in our DFT code (114 atoms): 181 s on 32 vCPUs (AMD EPYC).", "HSE06 run on the free sheet of Bi₂Se₃ for its spin–orbit shifts, without the coupling, started from r²SCAN, in our DFT code (5 atoms): 58 s on 16 vCPUs (Intel Xeon).", "HSE06 run on the free sheet of Bi₂Se₃ for its spin–orbit shifts, with the coupling, started from r²SCAN, in our DFT code (5 atoms): 725 s on 16 vCPUs (Intel Xeon)."]}